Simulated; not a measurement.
{"formula": "ZnS", "space_group": "P3m1", "property": "relaxed structure and formation energy", "method": {"name": "r²SCAN", "program": "dft", "known_error": "On compounds other than oxides and halides in our tests, it missed measured formation enthalpies by 0.06 eV per atom and volumes by 1.6% on average. Its competing phases and elements may have used any of our builds. Put on one zero, their energies agreed within 0.13 meV per atom in nine of ten, but about one magnetic run in fifty ended in another state."}, "notes": ["A learned potential took the relaxation's first steps, and DFT finished it. No distortion of lower symmetry was looked for, except any that an order of spins or orbitals brings, so the crystal may be unstable against one.", "The hull is built from a list of measured and predicted phases of these elements, in the same method. Most of those were relaxed by a learned potential and then loosely by DFT, which in a few left the potential's cell as it was.", "A label such as Zn1 counts that element's sites, in the structure's order.", "The formation energy is relative to hcp Zn and orthorhombic S₈.", "The gap in r²SCAN is typically 20 to 30% too narrow, by our tests."], "values": {"formation_energy_eV_per_atom": -0.981, "energy_above_hull_meV_per_atom": 0, "cohesive_energy_eV_per_atom": 3.19, "band_gap_eV": 2.72, "gap_is_direct": true, "least_direct_gap_eV": 2.72, "density_g_per_cm3": 4.13, "volume_Å3_per_atom": 19.57, "magnetic_order": "none", "dimensions_of_bonding": 3, "is_polar": true, "nearest_neighbours_Å": {"Zn–S": 2.33}, "neighbours": {"Zn1, Zn2, Zn3, Zn4, Zn5, Zn6, Zn7, Zn8, Zn9, Zn10, Zn11, Zn12, Zn13, Zn14, Zn15, Zn16, Zn17, Zn18, Zn19 and Zn20": "4 S at 2.33 to 2.34 Å [ZnS₄ tetrahedron]", "S1, S2, S3, S4, S5, S6, S7, S8, S9, S10, S11, S12, S13, S14, S15, S16, S17, S18, S19 and S20": "4 Zn at 2.33 to 2.34 Å"}, "shortest_distances_of_other_pairs_Å": {"Zn–Zn": 3.81}, "lowest_mixture_of_other_formulas": [{"formula": "ZnS2", "space_group": "Pa-3", "share_of_atoms": 0.75, "formation_energy_eV_per_atom": -0.51, "structure_is_from": "the Materials Project"}, {"formula": "Zn", "share_of_atoms": 0.25}], "energy_above_that_mixture_meV_per_atom": -598}, "measured": ["Measured on ZnS (β, F-43m): band gap 3.6 eV (0 K).", "Measured on ZnS (zincblende, F-43m): band gap 3.7 eV (300 K).", "Measured on ZnS (zinc blende, F-43m): band gap 3.7 eV.", "Measured on ZnS (zincblende, F-43m): band gap 3.54 eV (300 K, direct).", "Measured on ZnS (sphalerite, F-43m): band gap 3.8 eV (p-type).", "Measured on ZnS (β, F-43m): band gap 3.54 eV (300 K).", "Measured on ZnS (phase not stated): cohesive energy 3.18 eV per atom (printed per chemical bond, four bonds per atom pair).", "Measured on ZnS (sphalerite, F-43m): cohesive energy 3.17 eV per atom.", "Measured on ZnS (phase not stated): cohesive energy 145.8 kcal/mol, or 3.161 eV per atom (atomization energy per formula unit).", "Measured on ZnS (phase not stated): density 4100 kg/m³ (Ag-activated scintillator).", "Measured on ZnS (wurtzite, P63mc): density 4.09 g/cm³ (natural mineral).", "Measured on ZnS (F-43m): formation enthalpy -206.1 kJ/mol, or -1.068 eV/atom.", "Measured on ZnS (phase not stated): formation enthalpy -201.7 kJ/mol (298 K).", "Measured on ZnS (sphalerite, F-43m): formation enthalpy -202.9 kJ/mol (298 K).", "Measured: volume 19.78 Å³/atom (diffraction)."], "structure": {"cell": {"a": 3.81, "c": 62.288}, "sites": [["Zn", "1a", 0, 0, 0], ["Zn", "1a", 0, 0, 0.1001], ["Zn", "1a", 0, 0, 0.2001], ["Zn", "1a", 0, 0, 0.3002], ["Zn", "1a", 0, 0, 0.5001], ["Zn", "1a", 0, 0, 0.6501], ["Zn", "1a", 0, 0, 0.8], ["Zn", "1b", "1/3", "2/3", 0.1501], ["Zn", "1b", "1/3", "2/3", 0.3501], ["Zn", "1b", "1/3", "2/3", 0.4502], ["Zn", "1b", "1/3", "2/3", 0.6001], ["Zn", "1b", "1/3", "2/3", 0.7001], ["Zn", "1b", "1/3", "2/3", 0.85], ["Zn", "1b", "1/3", "2/3", 0.9501], ["Zn", "1c", "2/3", "1/3", 0.05], ["Zn", "1c", "2/3", "1/3", 0.2501], ["Zn", "1c", "2/3", "1/3", 0.4002], ["Zn", "1c", "2/3", "1/3", 0.5501], ["Zn", "1c", "2/3", "1/3", 0.7501], ["Zn", "1c", "2/3", "1/3", 0.9], ["S", "1a", 0, 0, 0.0375], ["S", "1a", 0, 0, 0.1375], ["S", "1a", 0, 0, 0.2376], ["S", "1a", 0, 0, 0.3376], ["S", "1a", 0, 0, 0.5376], ["S", "1a", 0, 0, 0.6876], ["S", "1a", 0, 0, 0.8375], ["S", "1b", "1/3", "2/3", 0.1876], ["S", "1b", "1/3", "2/3", 0.3876], ["S", "1b", "1/3", "2/3", 0.4876], ["S", "1b", "1/3", "2/3", 0.6375], ["S", "1b", "1/3", "2/3", 0.7376], ["S", "1b", "1/3", "2/3", 0.8875], ["S", "1b", "1/3", "2/3", 0.9875], ["S", "1c", "2/3", "1/3", 0.0876], ["S", "1c", "2/3", "1/3", 0.2877], ["S", "1c", "2/3", "1/3", 0.4377], ["S", "1c", "2/3", "1/3", 0.5876], ["S", "1c", "2/3", "1/3", 0.7875], ["S", "1c", "2/3", "1/3", 0.9375]], "relaxed_in": "r²SCAN", "before_relaxation": {"source": "a calculated one from the Materials Project", "space_group": "P3m1", "cell": {"a": 3.807, "c": 62.288}, "sites": [["Zn", "1a", 0, 0, 0], ["Zn", "1a", 0, 0, 0.1], ["Zn", "1a", 0, 0, 0.2], ["Zn", "1a", 0, 0, 0.3], ["Zn", "1a", 0, 0, 0.5], ["Zn", "1a", 0, 0, 0.65], ["Zn", "1a", 0, 0, 0.8], ["Zn", "1b", "1/3", "2/3", 0.15], ["Zn", "1b", "1/3", "2/3", 0.35], ["Zn", "1b", "1/3", "2/3", 0.4501], ["Zn", "1b", "1/3", "2/3", 0.6], ["Zn", "1b", "1/3", "2/3", 0.7001], ["Zn", "1b", "1/3", "2/3", 0.85], ["Zn", "1b", "1/3", "2/3", 0.9501], ["Zn", "1c", "2/3", "1/3", 0.05], ["Zn", "1c", "2/3", "1/3", 0.25], ["Zn", "1c", "2/3", "1/3", 0.4], ["Zn", "1c", "2/3", "1/3", 0.55], ["Zn", "1c", "2/3", "1/3", 0.75], ["Zn", "1c", "2/3", "1/3", 0.9], ["S", "1a", 0, 0, 0.0374], ["S", "1a", 0, 0, 0.1375], ["S", "1a", 0, 0, 0.2375], ["S", "1a", 0, 0, 0.3375], ["S", "1a", 0, 0, 0.5375], ["S", "1a", 0, 0, 0.6875], ["S", "1a", 0, 0, 0.8375], ["S", "1b", "1/3", "2/3", 0.1875], ["S", "1b", "1/3", "2/3", 0.3875], ["S", "1b", "1/3", "2/3", 0.4875], ["S", "1b", "1/3", "2/3", 0.6375], ["S", "1b", "1/3", "2/3", 0.7375], ["S", "1b", "1/3", "2/3", 0.8874], ["S", "1b", "1/3", "2/3", 0.9875], ["S", "1c", "2/3", "1/3", 0.0875], ["S", "1c", "2/3", "1/3", 0.2875], ["S", "1c", "2/3", "1/3", 0.4375], ["S", "1c", "2/3", "1/3", 0.5875], ["S", "1c", "2/3", "1/3", 0.7875], ["S", "1c", "2/3", "1/3", 0.9375]]}}, "notes_on_the_results": {"notes": ["Through its 4 S, each Zn shares corners with 12 Zn (Zn–S–Zn 109 to 110°).", "Another structure of this formula, a measured one (COD 9000107) in space group F-43m, lies 1 meV per atom below the crystal, which counts as a tie, and has nearly the same volume.", "No moments survive from a start with parallel spins.", "The band gap is direct, at Γ."]}, "run_times": {"relaxation_and_ground_state": ["The learned potential PET-MAD, first guess at the structure, which DFT may not use (40 atoms): 15 s on 4 vCPUs (Intel Xeon).", "r²SCAN single point, 2 runs (40 atoms): 20 s (100 k-points) and 26 s (36 k-points, spin-polarised) on 16 vCPUs (AMD EPYC).", "r²SCAN relaxation (40 atoms, 36 k-points, 4 steps): 21 s on 16 vCPUs (AMD EPYC).", "r²SCAN single point with band energies, 2 runs (40 atoms, 36 k-points): 18 s (bands at 8 k-points) and 28 s (bands at 28 k-points) on 16 vCPUs (AMD EPYC).", "Together these used 31 vCPU-minutes."]}}